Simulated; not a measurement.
{"what": "One Ar atom of 50 eV hits bare Mo(110), at 55° from the normal, as an ion from a plasma would", "aimed_at": "point 1 of an evenly scattered sequence, travelling at 198° from the x axis", "series": "Other records change one of the energy, the projectile, the angle, the aim and the surface.", "method": "Born–Oppenheimer dynamics on r²SCAN forces from plane-wave PAW DFT in VASP, at a cutoff of 400 eV, with the PAW files Mo_sv_GW and Ar_GW, the Γ point, Gaussian smearing of 0.2 eV and no dipole correction. Our script moved the atoms by velocity Verlet, with a varying time step. The slab was relaxed in r²SCAN, to forces of 0.03 eV/Å, and starts at rest, with no thermal or zero-point motion. The Ar arrives as a neutral atom with 50 eV far from the surface, and stands for an ion that has been neutralised on its way in. The atoms at the slab's back are on weak springs, with friction and a mass of at least 16 daltons, so that they take up the shock as a deep solid would. Atoms over 5.4 Å to the side of the first contact have a weaker friction, which takes up what would have spread sideways, unless the projectile has touched them or they're off their sites. Spin-polarised states are tried as atoms come loose, but only for H and for those with two or more unpaired electrons when free, and not always for fast ones, which can be taken out from 1 Å beyond a bond's length. If a trial's state is lower, and the atom or group that gains the moment is loose, that gets the difference back as motion, having been pulled back by too high a state. Otherwise the difference is lost. Whatever comes clear of the slab is taken out of the cell, and its energy is corrected for the rest of its way by calculating it and the slab apart. The run ends 60 fs after the last atom had 1 eV or was on its way out, or at a limit of time or steps. It goes on for up to 510 fs after the hardest collision while a halogen, or a projectile heavier than He, is driven in and most of the energy is potential, since it may then rebound. If a bond has changed, an atom other than H is over 2 Å from its place, or the slab has gained or lost an atom, it's then relaxed with its back held, which is a sudden quench.", "surface": "The slab was cut from the bulk crystal, with 5 atomic layers. The lowest 2 are held at the bulk's places. For this impact it was repeated sideways, to 2.17 times the area. The cell is Mo₁₃₀, over 182 Å², and 8.8 Å thick. Here only 26 atoms count as its back, and the rest are free.", "known_errors": "This is one trajectory, and no yield or mean. The first collision changes smoothly with the aim and the energy, but what leaves and what damage stays can change wholly with a shift of a few tenths of an Å, as a real surface's vibrations would bring. The surface is undamaged, where one under a plasma is soon disordered. The electrons stay in their ground state, so an ion's neutralisation energy and any heating of the electrons are left out. The usual cells' sizes and frictions were tested with the learned potential NEP89 and a ZBL repulsion, on 780 impacts of Ar at 25 to 75 eV on 13 surfaces, against cells of about 800 to 1,500 atoms, which for the amorphous ones were wider but no deeper. The projectile's fate was the same in 97%, and the energy that it kept differed by a mean 0.4% of the impact's. Where either cell lost an atom off its top, both lost as many in about 70%. The counts of broken bonds differed by 28% of their mean. In r²SCAN this method passed our check against measured scattering and trapping of noble gases on Pt and W, which doesn't test damage or sputtering. For Xe of 4 to 14 eV on Pt(111), the 89 of 96 trajectories that left at the measured angles lost a mean 47% of their energy, against 53% measured at 800 K (Rettner, Barker and Bethune, Phys. Rev. Lett. 67, 2183 (1991), read off a later replot). Their mean error was 11% of the loss, and 34% of its larger changes, of which 94% had the right sign. That met the mark that we had set beforehand. Of He atoms of 8, 15 and 25 eV on W(100), in a narrower cell of 64 atoms with the c(2×2) reconstruction, 0 of 32, 4 of 32, 9 of 32 weren't reflected, which a thin slab and a short run overstate, against 1%, 6%, 20% measured (van Gorkum and Kornelsen, Radiat. Eff. 52, 25 (1980)). That met the mark that we had set beforehand.", "depths": "Depths count down from the host's top, which is the highest atom of its own elements in the slab at rest, outside any loose molecule, and are negative above that. Bonds are judged by distance.", "first_atoms_near_the_line_of_flight_in_r²SCAN": [{"atom": "Mo", "depth_Å": 0.0, "off_the_line_by_Å": 1.28, "bonded_to": "10 Mo", "its_shortest_bond_Å": 2.64, "Bader_charge_e": -0.06}, {"atom": "Mo", "depth_Å": 0.0, "off_the_line_by_Å": 1.59, "bonded_to": "10 Mo", "its_shortest_bond_Å": 2.64, "Bader_charge_e": -0.06}, {"atom": "Mo", "depth_Å": 0.0, "off_the_line_by_Å": 1.01, "bonded_to": "10 Mo", "its_shortest_bond_Å": 2.64, "Bader_charge_e": -0.06}, {"atom": "Mo", "depth_Å": 2.12, "off_the_line_by_Å": 1.7, "bonded_to": "14 Mo", "its_shortest_bond_Å": 2.64, "Bader_charge_e": 0.05}], "outcome_in_r²SCAN": "The Ar is reflected, and keeps 42.05 eV (84.1% of its energy). Nothing else leaves within 170 fs. No bond is left broken or new.", "the_trajectory_in_r²SCAN": {"fs": 170, "steps": 133, "the_projectile's_greatest_depth_Å": -1.4, "its_closest_approaches_Å": {"Mo": 1.63}, "what_came_clear": [{"what": "Ar", "through": "the top", "clear_after_fs": 107, "kinetic_energy_far_away_eV": 42.05, "degrees_from_the_normal": 68, "turned_by_degrees": 57, "cost_of_the_rest_of_its_way_when_taken_out_eV": 0.04}], "greatest_kinetic_energy_of_one_of_the_slab's_atoms_eV": {"Mo": {"in_the_trajectory": 5.96, "from_a_head-on_collision_of_two_free_atoms": 41.51}}, "where_the_energy_is_at_the_end_eV": {"the_motion_of_all_that_left": 42.05, "the_motion_of_all_that_stayed": 4.35, "potential_energy": 2.9, "taken_up_by_friction": 0.67, "lost_by_the_total's_error": 0.03}, "some_steps": {"columns": ["fs", "the projectile's depth, Å", "its kinetic energy, eV", "its nearest atom, Å", "the slab's kinetic energy, eV", "the potential energy, eV"], "rows": [[0.8, -4.18, 50.0, "Mo 4.24", 0.0, -0.03], [5.0, -3.8, 50.01, "Mo 3.81", 0.0, -0.03], [9.2, -3.43, 49.99, "Mo 3.45", 0.0, -0.02], [13.4, -3.06, 49.88, "Mo 3.18", 0.0, 0.08], [17.6, -2.69, 49.59, "Mo 3.02", 0.0, 0.35], [21.8, -2.32, 49.11, "Mo 2.65", 0.0, 0.82], [26.0, -1.96, 47.54, "Mo 2.11", 0.02, 2.36], [30.4, -1.62, 40.22, "Mo 1.71", 0.42, 9.29], [33.3, -1.48, 35.51, "Mo 1.63", 2.02, 12.45], [44.8, -1.46, 38.74, "Mo 1.99", 5.91, 5.29], [63.6, -2.11, 40.96, "Mo 2.31", 3.67, 5.32], [86.5, -3.29, 42.06, "Mo 3.40", 3.18, 4.68], [104.7, -4.26, 42.09, "Mo 4.51", 1.93, 5.79], [146.3, null, null, null, 3.01, 4.47]]}}, "the_hardest_collision": {"about": "The step with the greatest force on the projectile, before anything had left. Its potential energy counts from the slab at rest and the projectile far away, and is a single point in each method on r²SCAN's structures. ", "fs": 33.3, "depth_Å": -1.48, "nearest_atom": "Mo", "distance_Å": 1.63, "r²SCAN_force_eV_per_Å": 44.7, "the_projectile's_kinetic_energy_eV": 35.51, "potential_energy_eV": {"r²SCAN": 12.45, "r²SCAN+rVV10": 12.25, "PBEsol": 11.63, "RPBE": 12.98}, "the_methods'_spread": "1.35 eV, which is 3% of the impact's energy"}, "starting_structure": {"about": "36 atoms at and beneath the first contact, relaxed in r²SCAN. All places are in Cartesian Å, with x and y from the aim, and z from the host's top. The line of flight crosses x = y = 0 at z = 2.00.", "cell": [[8.532, -10.725, 0.0], [13.745, 4.022, 0.0], [0.0, 0.0, 22.8]], "atoms": ["Mo 2.26 0.70 0.00", "Mo -0.59 -0.64 0.00", "Mo -0.11 2.04 0.00", "Mo 1.78 -1.98 0.00", "Mo 2.73 3.38 0.00", "Mo 4.63 -0.64 0.00", "Mo -2.95 0.70 0.00", "Mo 5.10 2.04 0.00", "Mo -1.06 -3.32 0.00", "Mo 0.36 4.72 0.00", "Mo -2.48 3.38 0.00", "Mo 4.15 -3.32 0.00", "Mo 1.31 -4.66 0.00", "Mo -3.43 -1.98 0.00", "Mo 3.21 6.06 0.00", "Mo 0.84 0.03 -2.12", "Mo 1.31 2.71 -2.12", "Mo 3.21 -1.31 -2.12", "Mo 3.68 1.37 -2.12", "Mo -1.53 1.37 -2.12", "Mo 0.36 -2.65 -2.12", "Mo -2.01 -1.31 -2.12", "Mo -1.06 4.05 -2.12", "Mo 2.73 -3.99 -2.12", "Mo 4.15 4.05 -2.12", "Mo 6.05 0.03 -2.12", "Mo 1.78 5.39 -2.12", "Mo 5.58 -2.65 -2.12", "Mo -4.38 0.03 -2.12", "Mo -3.90 2.71 -2.12", "Mo 2.26 0.70 -4.37", "Mo -0.59 -0.64 -4.37", "Mo -0.11 2.04 -4.37", "Mo 1.78 -1.98 -4.37", "Mo 2.73 3.38 -4.37", "Mo 4.63 -0.64 -4.37"]}, "run_times": ["r²SCAN relaxation in VASP, 2 runs (130 atoms): 4,029 to 4,378 s each on 32 vCPUs (AMD EPYC).", "single points of a free atom or molecule in VASP, in several spin states (r²SCAN) (1 atoms): 32 s on 16 vCPUs (AMD EPYC).", "a leg of a r²SCAN trajectory in VASP, 2 runs (131 atoms): 9,509 to 12,165 s each on 32 vCPUs (AMD EPYC).", "single points in VASP (r²SCAN, r²SCAN+rVV10, PBEsol, RPBE), 2 runs (130 to 131 atoms): 1,313 to 2,795 s each on 32 vCPUs (AMD EPYC).", "single points of a free atom or molecule in VASP, in several spin states (r²SCAN, r²SCAN+rVV10, PBEsol, RPBE) (1 atoms): 54 s on 16 vCPUs (AMD EPYC).", "r²SCAN single point in VASP, with Bader's charges by critic2 (130 atoms): 1,314 s on 32 vCPUs (AMD EPYC)."]}